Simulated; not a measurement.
{"property": "adsorption energy", "adsorbate": "NH3", "adsorbate_name": "ammonia", "adsorbate_formula": "H3N", "surface": "bare RuAl(110)", "series": ["Adsorption of the hydrides of C, N, O and F on bare RuAl(110), changing the element", "Adsorption of the hydrides of group 15 on bare RuAl(110), changing the element", "Adsorption of ammonia and the methylamines on bare RuAl(110), changing the number of methyl groups", "Adsorption of ammonia and the primary amines, RNH2, on bare RuAl(110), changing the group R", "Adsorption of NHx on bare RuAl(110), changing the number of H", "Adsorption of NH3 on bare silicides and aluminides, changing the compound"], "definition": "The energy of the slab with one adsorbate, less those of the relaxed clean slab and the free adsorbate, so that a negative one means binding. It has no zero-point, thermal or spin–orbit term.", "method": "Plane-wave PAW DFT, with a dipole correction and Gaussian smearing of 0.2 eV, extrapolated to none. r²SCAN+rVV10 relaxed the slabs at a cutoff of 570 eV with a shifted 2×2 mesh, and their energies are single points with a Γ-centred 3×3 mesh. rev-vdW-DF2, vdW-DF2 and RPBE each relaxed the lowest structure and its references again, with no search of its own (so a looser form may be lower in it) and with the slab scaled to its own lattice, at 510 eV (570 for vdW-DF2). The free adsorbate is in a box, at Γ with 0.01 eV of smearing. The DFT code's cutoffs are the middle of a smooth edge, and its single points have its search for lower electronic states. The slab's runs have no spin, though r²SCAN+rVV10 would lower the clean one's free energy at this smearing by 0.04 eV by making it magnetic, which is probably an artefact.", "slab": "The slab was cut from the bulk crystal, with 4 atomic layers. The lowest 2 are held at the bulk's places. Its cell has 32 Ru and 32 Al, and one adsorbate on one side, which is 1.00 per nm².", "search": "The learned potential PET-MAD with D3 and another learned potential proposed poses from 208 starts and 48 further moves. DFT took a few steps in 8 trials, and went on to relax 3. The search was for the whole molecule, and didn't look for its reactions, whose products may lie much lower. Starts were put in contact, so a barrier may lie between the gas and a structure here.", "known_errors": "Against 16 measured energies of NH₃ and small organic molecules on Cu, Ag, Au and Pt, r²SCAN+rVV10 failed our check. It missed them by 0.22 eV on average (31% of their mean), always binding too strongly, and changes between like cases by 0.22 eV (42%). The other methods' errors in the energies were 11% in rev-vdW-DF2, 34% in vdW-DF2 and 55% in RPBE (4 cases). Against the RPA on its own structures, on Cu, Ru, Mo and TiN, r²SCAN+rVV10 bound molecules more strongly by 0.42 eV on average (44%, in 38 cases), and atoms and radicals by 0.45 eV (12%, in 17). rev-vdW-DF2 did so by 21% and 13%. In 70 random cases, two searches that were at least as thorough as this one differed by over 0.05 eV in five (by up to 1.2 eV, or about 50%), and in a sixth only one of them found a minimum with the molecule whole. So a lower structure is missed in a few per cent or more. In 25 cases, 1.3 to 2 times the area moved the energy by 0.02 eV on average (1%), and 0.19 at most. On ten metallic faces two more held layers moved CO's and O's energies by 0.06 eV on average (2%), and by 0.13 at most.", "adsorption_energy_eV": {"r²SCAN+rVV10": -1.18, "rev-vdW-DF2": -1.07, "vdW-DF2": -0.78, "RPBE": -0.65}, "agreement": "The 4 functionals agree on the sign. They span 0.53 eV, or 45% of r²SCAN+rVV10's value.", "log10_of_the_desorption_rate_per_s": {"about": "Only an estimate, which takes the binding energy for the barrier. Its prefactor of 1e15 per second is assumed, and could be off by two or three powers of ten. Each 0.1 eV of error in the energy is about another, and r²SCAN+rVV10 mostly binds too strongly, so the true rate is probably higher, and may lie outside the range. A reaction may come first.", "150 °C": {"r²SCAN+rVV10": 1, "range_over_the_functionals": [1, 7]}, "300 °C": {"r²SCAN+rVV10": 5, "range_over_the_functionals": [5, 9]}}, "in_r²SCAN+rVV10": {"geometry": {"about": "A bond here is a distance within 0.4 Å of the sum of two covalent radii, or 0.3 Å with H.", "binding": "Its N is bonded to 1 Ru of the surface.", "bonds_to_the_surface": {"adsorbate N (which had bonds to 3 H) to surface Ru": {"ang": [2.22], "bond_index_ICOBI": [0.32]}}, "height_of_its_lowest_N_over_the_outermost_Al_and_Ru_ang": 2.37, "its_most_changed_bonds_free_and_adsorbed_ang": {"N–H": [[1.013, 1.013], [1.013, 1.013], [1.013, 1.013]]}, "angles_free_and_adsorbed_deg": {"at its bonded N": [[106.4, 106.5, 106.5], [107.9, 107.9, 108.5]]}, "largest_move_in_the_slab_but_for_H_ang": {"Ru": 0.15}, "shortest_distance_to_its_periodic_images_ang": 8.67}, "parts_of_the_energy_eV": {"straining_the_slab": 0.07, "straining_the_adsorbate": 0.0, "joining_the_two_in_those_shapes": -1.25}, "rVV10's_term_within_the_whole_eV": -0.15, "bader_charges_e": {"net_on_the_adsorbate's_atoms": 0.12, "at_its_closest_bonds_before_and_after": {"adsorbate N (which had bonds to 3 H)": [-1.05, -1.08], "surface Ru": [-1.84, -1.57]}}, "dipole_of_the_free_adsorbate_debye": 1.5, "work_function_clean_and_covered_eV": [4.82, 3.92], "d_band_centre_of_the_clean_site_from_the_fermi_level_eV": {"Ru": -0.92}, "vibrations": {"about": "Harmonic and unscaled. The slab is fixed. Modes against the surface are rough, and those under 100 cm⁻¹ aren't listed.", "free_per_cm": [3594, 3594, 3467, 1668, 1667, 1039], "adsorbed_per_cm": [3573, 3572, 3453, 1646, 1639, 1172, 576, 572, 332, 115, 100], "change_of_zero_point_energy_on_adsorption_eV": 0.11}, "structure": {"about": "In Å, from the slab's nearest atom, with z along the outward normal.", "cell_ang": [[11.907, 0.0, 0.0], [-5.954, 8.42, 0.0], [0.0, 0.0, 23.0]], "adsorbate": ["N 0.00 0.02 2.22", "H -0.04 0.97 2.58", "H 0.85 -0.41 2.58", "H -0.79 -0.49 2.59"], "nearest_atoms_of_the_slab": ["Ru 0.00 0.00 0.00", "Al -1.50 -2.10 -0.17", "Al 1.49 -2.10 -0.17", "Al -1.50 2.10 -0.17", "Al 1.50 2.09 -0.17", "Ru 3.01 -0.01 -0.17", "Ru -3.01 0.00 -0.17", "Ru 0.01 4.20 -0.16", "Al 1.47 0.00 -2.22", "Al -1.47 0.00 -2.22"]}}, "as_the_other_functionals_relaxed_it": {"rev-vdW-DF2": {"lattice_longer_by_percent": 0.5, "bond_from_its_N_to_Ru_ang": 2.23}, "vdW-DF2": {"lattice_longer_by_percent": 2.7, "bond_from_its_N_to_Ru_ang": 2.34}, "RPBE": {"lattice_longer_by_percent": 1.5, "bond_from_its_N_to_Ru_ang": 2.28}}, "orbital_levels_from_the_vacuum_eV": {"about": "An empty level within 1.2 eV of the vacuum is left out.", "r²SCAN+rVV10": {"free_adsorbate": {"highest_filled": -6.49}}}, "runs_below": "They are those on the slab with its adsorbate, and any that ran out of memory. The references' had like inputs, and are left out with their warnings. The first steps were stopped after six on purpose, which the DFT code can call a failure.", "run_times": ["relaxations with a learned potential, and not DFT (68 atoms): 12 s on one shared H100.", "search for poses with the learned potential PET-MAD-S 1.6.0 and D3 (68 atoms): 949 s on 16 vCPUs (AMD EPYC).", "r²SCAN+rVV10 first steps from several poses in the DFT code, 2 runs (68 atoms): 384 to 475 s each on 8 vCPUs (AMD EPYC).", "r²SCAN+rVV10 relaxation, 3 runs (68 atoms): 47 to 176 s each on 8 vCPUs (AMD EPYC).", "r²SCAN+rVV10 forces at displaced structures, for vibrations, in the DFT code (68 atoms): 996 s on 8 vCPUs (AMD EPYC).", "r²SCAN+rVV10 single point, 2 runs (68 atoms): 274 to 450 s each on 8 vCPUs (AMD EPYC).", "rev-vdW-DF2 relaxation (68 atoms): 85 s on 8 vCPUs (AMD EPYC).", "rev-vdW-DF2 single point (68 atoms): 75 s on 8 vCPUs (AMD EPYC).", "vdW-DF2 relaxation (68 atoms): 146 s on 8 vCPUs (AMD EPYC).", "vdW-DF2 single point (68 atoms): 80 s on 8 vCPUs (AMD EPYC).", "RPBE relaxation (68 atoms): 68 s on 8 vCPUs (AMD EPYC).", "RPBE single point (68 atoms): 47 s on 8 vCPUs (AMD EPYC)."]}